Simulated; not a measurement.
{"material": "amorphous Sn₈Te₈₅S₇", "nominal_atomic_percent": {"S": 7.0, "Sn": 8.0, "Te": 85.0}, "how_its_cells_were_made": "A learned potential (a NEP) cooled 6 melts of about 100 atoms (starting temperature 1200 K) at 0.7 to 2.1 K/ps, under 0.3 GPa, and another, PET-MAD, annealed them. VASP, in r²SCAN+rVV10 without spin, then relaxed each glass's atoms and volume at 0 K. The melts were cooled under a load, which was chosen to bring six trial glasses near their measured densities. So fast a quench leaves more disorder than a real glass has, and the composition may really crystallise or unmix.", "cell": "Number 6 of 6. One cell's values scatter about the glass's.", "atoms_in_the_cell": {"S": 7, "Sn": 8, "Te": 85}, "structure": {"method": "A learned potential's quench, last relaxed in r²SCAN+rVV10 by our DFT code.", "cubic_cell_side_angstrom": 15.137, "positions_angstrom": {"S": [[14.59, 1.9, 9.24], [2.79, 5.84, 13.67], [0.0, 2.28, 5.64], [3.23, 9.85, 13.15], [2.36, 0.46, 7.66], [14.15, 14.15, 7.19], [1.02, 7.8, 11.48]], "Sn": [[13.22, 1.36, 7.11], [1.62, 5.37, 11.42], [4.49, 13.03, 3.64], [1.62, 8.11, 14.05], [0.48, 14.67, 9.38], [3.13, 9.05, 10.77], [0.97, 14.92, 5.58], [1.49, 2.9, 7.73]], "Te": [[5.38, 0.73, 8.84], [5.16, 14.32, 14.0], [4.12, 5.42, 2.21], [13.08, 4.41, 9.91], [12.18, 10.91, 8.75], [14.13, 10.61, 11.56], [9.7, 6.71, 2.63], [5.71, 6.08, 4.44], [9.5, 4.23, 11.71], [2.62, 7.59, 7.79], [7.15, 2.09, 12.89], [3.21, 8.1, 1.82], [11.97, 1.55, 4.49], [3.96, 3.86, 6.08], [9.32, 1.02, 5.06], [9.04, 9.43, 15.13], [11.07, 6.26, 10.47], [8.36, 13.31, 13.66], [0.32, 9.81, 7.59], [6.31, 13.1, 6.07], [11.56, 1.48, 14.51], [5.44, 10.6, 0.36], [9.83, 10.79, 10.77], [10.73, 13.23, 1.8], [1.31, 4.08, 15.09], [7.67, 1.09, 10.34], [2.06, 1.21, 12.01], [12.73, 4.68, 1.75], [8.36, 7.82, 8.37], [6.72, 6.11, 14.68], [9.01, 0.54, 0.65], [4.62, 5.72, 8.67], [9.06, 7.11, 13.53], [2.11, 12.1, 5.57], [3.14, 0.61, 3.62], [13.31, 12.06, 4.66], [11.14, 13.11, 14.12], [13.82, 5.21, 5.09], [5.72, 11.48, 10.48], [10.65, 1.57, 8.59], [4.05, 12.12, 7.56], [4.17, 13.72, 11.32], [6.98, 10.42, 4.93], [7.17, 7.97, 2.96], [0.74, 12.14, 13.25], [7.63, 10.61, 12.82], [14.16, 14.34, 3.19], [12.7, 14.16, 11.18], [9.19, 4.24, 3.6], [3.35, 3.22, 10.46], [1.38, 10.93, 2.28], [10.97, 4.22, 14.57], [13.01, 7.03, 13.21], [10.19, 4.46, 6.34], [5.71, 4.57, 12.56], [6.15, 2.17, 6.53], [1.32, 5.24, 4.17], [13.63, 8.21, 8.98], [14.48, 4.06, 12.49], [11.02, 13.86, 8.72], [0.31, 5.87, 8.57], [10.76, 10.51, 6.39], [11.27, 1.57, 11.54], [12.09, 10.71, 2.59], [6.16, 9.06, 7.24], [1.11, 8.06, 3.65], [5.45, 2.42, 1.94], [6.37, 14.76, 1.81], [3.21, 1.96, 14.52], [9.19, 13.48, 4.65], [14.54, 2.45, 1.57], [7.37, 11.87, 1.91], [7.8, 5.15, 7.6], [14.41, 11.01, 0.51], [12.02, 9.68, 13.24], [5.33, 7.27, 11.01], [7.91, 3.33, 0.77], [8.32, 12.69, 9.38], [1.34, 15.06, 1.53], [3.47, 12.58, 0.44], [13.17, 7.89, 4.78], [1.54, 11.28, 9.6], [14.52, 14.54, 13.66], [14.34, 6.91, 0.49], [10.69, 7.76, 6.36]]}}, "density": {"method": "The volume that VASP's r²SCAN+rVV10 gave after the learned potential's quench.", "known_error": "It was about 4% under the measured density in 32 chalcogenide glasses and films.", "g_per_cm3": 5.75}, "thermal_conductivity": {"method": "Calculated by the harmonic theory of Allen and Feldman, in r²SCAN+rVV10 without spin, by our plane-wave PAW DFT code. That relaxed the cell's atoms again at its volume, to 0.003 eV/Å, and found its force constants by perturbation theory, at 300 eV and Γ. They were interpolated to 4×4×4 wavevectors. The long-ranged forces of the Born charges are left out in this cell, where the filled and empty levels at that k-point, which may be a defect's, lie within 0.5 eV, and the levels there are smeared by 0.05 eV. A mode's diffusivity sums its couplings to the others by the heat flux, and we gave that sum's delta function a Gaussian's standard deviation of 0.26 meV, which is four spacings of the lower half of the modes. The modes have Bose–Einstein statistics, and the structure is frozen at every temperature. Anharmonicity, the long free paths of sound waves, any electrons' heat and a film's interfaces are left out.", "known_error": "It usually reads low, and it failed its check on changes. For about 35 chalcogenide glasses and films at room temperature, it gave a median of about 0.75 of the measured value, and 0.6 to 1.15 for eight in ten. Most bulk selenides read about 0.7, as did Ge₂Sb₂Te₅, the best-measured film, while one laboratory's films and two Te-rich glasses mostly read high. It followed the changes among bulk Ge–Ga–Se glasses, but among like tellurides it did worse than assuming none. Other temperatures are unchecked, and many such glasses soften or crystallise below 600 K.", "at_300_k_w_per_m_k": 0.158, "along_x_y_and_z_at_300_k_w_per_m_k": [0.165, 0.159, 0.149], "by_temperature_w_per_m_k": {"100 K": 0.149, "150 K": 0.154, "200 K": 0.156, "250 K": 0.157, "300 K": 0.158, "400 K": 0.158, "500 K": 0.158, "600 K": 0.158}}, "notes_on_the_results": {"remarks": ["2 of the 6 melts showed Bragg peaks at first, and ended amorphous only when cooled again, faster."]}, "run_times": ["r²SCAN+rVV10 relaxation, perturbation theory and Allen–Feldman sums in our DFT code (100 atoms): 3,127 s on 16 vCPUs (AMD EPYC)."]}